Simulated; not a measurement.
{"formula": "Sc6Si2BiSe3", "space_group": "C2/m", "property": "optical response and colour of a metal", "method": {"name": "r²SCAN", "program": "dft", "known_error": "In our tests on 21 metals, its reflectance near 633 nm missed the measured one by 4 percentage points in the median, but by 19 to 28 in copper, TiN and AuAl₂, and in an earlier test by 38 in VN."}, "notes": ["The spectrum is that of independent particles, without local fields or spin–orbit coupling. The free electrons' damping isn't calculated, but taken as 0.1 eV. The transitions between bands are smeared by 0.1 eV, and their lifetimes, which would smooth peaks and dips, are left out.", "A reflectance is a flat surface's at normal incidence, and the colour is that of its mirror reflection in daylight. They and ε are means over polarisations. The film is free-standing and has that mean ε, and the sunlight is AM1.5G. The sphere is far smaller than the wavelength, and a value for a range is a mean over photon energy.", "The lowest plasmon is taken as the first energy at which ε₁ rises through zero with an ε₂ under 2, or under 5 if that zero is sharp. The strongest peak of energy loss can lie far higher. Over 8 eV ε₁ often grazes zero, so the plasmon can be many eV wide, and another zero could have counted. Its energy hasn't been tested against measurement."], "structure": {"cell": {"a": 17.214, "b": 3.925, "c": 7.947, "beta": 103.54}, "sites": [["Sc", "4i", 0.1718, 0, 0.5763], ["Sc", "4i", 0.1738, 0, 0.1057], ["Sc", "4i", 0.492, 0, 0.732], ["Si", "4i", 0.3322, 0, 0.6632], ["Bi", "2a", 0, 0, 0], ["Se", "2c", 0, 0, 0.5], ["Se", "4i", 0.3359, 0, 0.166]], "relaxed_in": "r²SCAN", "starting_structure": "a calculated one from the Alexandria database"}, "values": {"unscreened_plasma_energy_of_free_electrons_eV": 3.0, "least_unscreened_plasma_energy_over_polarisations_eV": 2.78, "polarisation_of_plasmon_and_onset": "in the direction in which the crystal conducts best", "lowest_plasmon_eV": 17.01, "interband_onset_eV": null, "reflectance_percent": {"450 nm": 39, "550 nm": 39, "633 nm": 43, "650 nm": 44}, "permittivity_at_633_nm": {"ε1": 4.3, "ε2": 14}, "interband_ε2": {"0.5 eV": 2.0, "0.75 eV": 5.8, "1 eV": 11, "1.25 eV": 15, "1.5 eV": 16, "2 eV": 13, "3 eV": 10, "5 eV": 8.5}, "colour_CIELAB": {"L*": 69, "a*": 3, "b*": 1, "C*": 3}, "sunlight_absorbed_by_an_opaque_piece_percent": 58, "daylight_through_a_10_nm_film_percent": 36, "width_of_hyperbolic_range_eV": 0.0, "absorption_of_a_small_sphere_in_water_um2_per_um3": {"400 to 700 nm": 16, "700 to 1350 nm": 5.2}, "mean_interband_ε2_from_800_to_2500_nm": 10}, "ground_state": {"method": "r²SCAN", "program": "dft", "energy_above_hull_meV_per_atom": 57, "magnetic_order": "none"}, "notes_on_the_results": {"notes": ["The free electrons' plasma energy is 3.00 eV (3.3 along b, 3.0 at 36° from a and 2.8 at 22° from c). The plasmon is given for light polarised in the direction in which the crystal conducts best. That polarisation's ε₁ first rises through zero at 0.67 eV, but with an ε₂ of 8.7 that is too damped to count as a plasmon. The lowest zero that is sharp, or has little loss, is the plasmon at 17.01 eV.", "Up to 8 eV, the mean ε₂ of the transitions between bands has a local peak of 16 at 1.6 eV. For light polarised in the direction in which the crystal conducts best, the ε₂ of the transitions between bands is already over 1 at 0.3 eV, the lowest energy that is looked at, so no onset is given. A clear window, in which it stays under 1 just above the plasmon, is looked for only where the plasmon lies under 5 eV.", "At 633 nm, depending on the polarisation, the reflectance runs from 40 to 46%, a contrast of 6 points.", "Between 0.5 and 5 eV, a small sphere of it in water absorbs with its most prominent peak at 0.64 eV, where its cross-section for each volume is 8.9 μm² per μm³ and ε is −3.7 + 4.9i for the polarisation that absorbs most. By 5 eV that cross-section has risen further, to 46. The sphere's plasmon needs ε₁ near −3.5 and a small ε₂.", "From 5.33 eV to 6.33 eV, ε₁ is negative for one polarisation and positive for another, and that is the widest of several such stretches. But to count as hyperbolic it has to be larger in size than ε₂ in both, and no such range is 0.05 eV wide. Within that stretch it comes nearest at 5.80 eV, where ε is −0.80 + 7.5i at 49° from a and 0.51 + 6.8i at 36° from c."]}, "run_times": {"this_property": ["r²SCAN single point with independent-particle optics (12 atoms, 270 k-points, 174 bands, k·p interpolation between the k-points): 72 s on 16 vCPUs (AMD EPYC)."]}}